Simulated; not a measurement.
{"formula": "C22H34N2Ni2O20", "space_group": "P-1", "property": "electric field gradients and quadrupole couplings", "method": {"name": "r²SCAN+rVV10", "program": "our DFT code", "known_error": "In our tests on 74 crystals, none a known magnet or with a U, 83 quadrupole couplings lay typically 10% from the measured ones, but small ones can be far off, and in four salts with nearly degenerate d orbitals Fe's Mössbauer splittings were mostly 1.6 to 3 times too large."}, "notes": ["The gradients are for atoms at rest. Vzz is the tensor's principal value of largest size. A coupling is the size of eQVzz/h, for the isotope's tabulated quadrupole moment Q (Stone, IAEA, INDC(NDS)-0833, 2021). A site's number counts its element's sites in the structure's order.", "The gradients are those of the magnetic state, whose order, uneven filling of the orbitals or slight distortion can give a site a gradient or an asymmetry that the structure's symmetry forbids. Where it makes a site's atoms differ, the largest is given. An NQR line leaves out the hyperfine field of that order, which would split it.", "Our tests had no ²H, and no ¹⁴N in a molecule. Where water or a CH₃, NH₃ or NH₄ group turns, a measured coupling is an average, and can be far smaller.", "The remaining notes are on the crystal's structure and ground state.", "Without a U, the gap in r²SCAN+rVV10 of a compound with moments on an open d shell can be several times too narrow.", "r²SCAN+rVV10 can choose the wrong magnetic order, or give one to a crystal that really has none."], "caution": "Some of these results are doubtful; see the notes after them.", "structure": {"cell": {"a": 6.998, "b": 10.421, "c": 10.348, "alpha": 111.05, "beta": 90.03, "gamma": 102.02}, "sites": [["N", "2i", 0.0189, 0.0199, 0.6446], ["H", "2i", 0.0397, 1.0042, 0.2723], ["H", "2i", 0.0863, 0.1899, 0.4899], ["H", "2i", 0.0827, 0.3224, 0.8307], ["H", "2i", 0.1375, 0.8209, 0.328], ["H", "2i", 0.1556, 0.0907, 0.6798], ["H", "2i", 0.1589, 0.8092, 0.7971], ["H", "2i", 0.1605, 0.8508, 0.5782], ["H", "2i", 0.2618, 0.4083, 0.3343], ["H", "2i", 0.2638, 0.9947, 0.4333], ["H", "2i", 0.2639, 0.1453, 0.1793], ["H", "2i", 0.2893, 0.9668, 0.8357], ["H", "2i", 0.3221, -0.0058, 0.1455], ["H", "2i", 0.3152, 0.3998, 0.4769], ["H", "2i", 0.3301, 0.7637, 0.9405], ["H", "2i", 0.4069, 0.5601, 0.2234], ["H", "2i", 0.4365, 0.2687, 0.5899], ["H", "2i", 0.4314, 0.6343, 0.4766], ["Ni", "1a", 0, 0, 0], ["Ni", "1g", 0, 0.5, 0.5], ["C", "2i", 0.0516, 0.8889, 0.5354], ["C", "2i", 0.1227, 0.9188, 0.4091], ["C", "2i", 0.1181, 0.5296, 0.7323], ["C", "2i", 0.1642, 0.4218, 0.9042], ["C", "2i", 0.1962, 0.5416, 0.8702], ["C", "2i", 0.2033, 0.2967, 0.064], ["C", "2i", 0.2367, 0.4282, 0.0319], ["C", "2i", 0.3012, 0.6697, 0.9657], ["C", "2i", 0.344, 0.5561, 0.1261], ["C", "2i", 0.3761, 0.6774, 0.0938], ["C", "2i", 0.4945, 0.1867, 0.8115], ["O", "2i", 0.0225, 0.4118, 0.648], ["O", "2i", 0.1034, 0.1854, 0.9734], ["O", "2i", 0.1463, 0.6361, 0.6957], ["O", "2i", 0.1588, 0.9098, 0.8405], ["O", "2i", 0.2123, 0.0425, 0.1577], ["O", "2i", 0.2611, 0.4593, 0.436], ["O", "2i", 0.278, 0.3036, 0.1783], ["O", "2i", 0.391, 0.1889, 0.7126], ["O", "2i", 0.4462, 0.2952, 0.508], ["O", "2i", 0.4916, 0.0778, 0.8391]], "relaxed_in": "r²SCAN+rVV10", "starting_structure": "a measured one from the Crystallography Open Database"}, "values": {"sites": {"N": {"Vzz_1e21_V_per_m2": -2.99, "asymmetry": 0.89, "Vzz_axis": "at 33° to the line to its nearest atom, an H", "isotope": "14N", "quadrupole_coupling_size_MHz": 1.48, "highest_NQR_line_MHz": 1.44}, "H1": {"Vzz_1e21_V_per_m2": 2.41, "asymmetry": 0.05, "isotope": "2H", "quadrupole_coupling_size_MHz": 0.166, "highest_NQR_line_MHz": 0.127}, "H2": {"Vzz_1e21_V_per_m2": 2.64, "asymmetry": 0.04, "isotope": "2H", "quadrupole_coupling_size_MHz": 0.183, "highest_NQR_line_MHz": 0.139}, "H3": {"Vzz_1e21_V_per_m2": 2.98, "asymmetry": 0.02, "isotope": "2H", "quadrupole_coupling_size_MHz": 0.206, "highest_NQR_line_MHz": 0.156}, "H4": {"Vzz_1e21_V_per_m2": 2.7, "asymmetry": 0.08, "isotope": "2H", "quadrupole_coupling_size_MHz": 0.187, "highest_NQR_line_MHz": 0.143}, "H5": {"Vzz_1e21_V_per_m2": 2.13, "asymmetry": 0.04, "isotope": "2H", "quadrupole_coupling_size_MHz": 0.147, "highest_NQR_line_MHz": 0.112}, "H6": {"Vzz_1e21_V_per_m2": 3.31, "asymmetry": 0.11, "isotope": "2H", "quadrupole_coupling_size_MHz": 0.229, "highest_NQR_line_MHz": 0.178}, "H7": {"Vzz_1e21_V_per_m2": 2.7, "asymmetry": 0.06, "isotope": "2H", "quadrupole_coupling_size_MHz": 0.187, "highest_NQR_line_MHz": 0.143}, "H8": {"Vzz_1e21_V_per_m2": 2.85, "asymmetry": 0.13, "isotope": "2H", "quadrupole_coupling_size_MHz": 0.197, "highest_NQR_line_MHz": 0.154}, "H9": {"Vzz_1e21_V_per_m2": 2.61, "asymmetry": 0.06, "isotope": "2H", "quadrupole_coupling_size_MHz": 0.18, "highest_NQR_line_MHz": 0.138}, "H10": {"Vzz_1e21_V_per_m2": 2.79, "asymmetry": 0.1, "isotope": "2H", "quadrupole_coupling_size_MHz": 0.193, "highest_NQR_line_MHz": 0.149}, "H11": {"Vzz_1e21_V_per_m2": 2.92, "asymmetry": 0.14, "isotope": "2H", "quadrupole_coupling_size_MHz": 0.202, "highest_NQR_line_MHz": 0.158}, "H12": {"Vzz_1e21_V_per_m2": 3.11, "asymmetry": 0.11, "isotope": "2H", "quadrupole_coupling_size_MHz": 0.215, "highest_NQR_line_MHz": 0.167}, "H13": {"Vzz_1e21_V_per_m2": 2.82, "asymmetry": 0.1, "isotope": "2H", "quadrupole_coupling_size_MHz": 0.195, "highest_NQR_line_MHz": 0.151}, "H14": {"Vzz_1e21_V_per_m2": 2.86, "asymmetry": 0.04, "isotope": "2H", "quadrupole_coupling_size_MHz": 0.198, "highest_NQR_line_MHz": 0.15}, "H15": {"Vzz_1e21_V_per_m2": 2.9, "asymmetry": 0.03, "isotope": "2H", "quadrupole_coupling_size_MHz": 0.2, "highest_NQR_line_MHz": 0.152}, "H16": {"Vzz_1e21_V_per_m2": 3.41, "asymmetry": 0.14, "isotope": "2H", "quadrupole_coupling_size_MHz": 0.236, "highest_NQR_line_MHz": 0.185}, "H17": {"Vzz_1e21_V_per_m2": 3.65, "asymmetry": 0.12, "isotope": "2H", "quadrupole_coupling_size_MHz": 0.252, "highest_NQR_line_MHz": 0.197}, "Ni1": {"Vzz_1e21_V_per_m2": -0.98, "asymmetry": 0.23, "isotope": "61Ni", "quadrupole_coupling_size_MHz": 3.82, "highest_NQR_line_MHz": 1.93}, "Ni2": {"Vzz_1e21_V_per_m2": -4.14, "asymmetry": 0.81, "isotope": "61Ni", "quadrupole_coupling_size_MHz": 16.2, "highest_NQR_line_MHz": 8.95}, "C1": {"Vzz_1e21_V_per_m2": 3.55, "asymmetry": 0.36}, "C2": {"Vzz_1e21_V_per_m2": 3.47, "asymmetry": 0.33}, "C3": {"Vzz_1e21_V_per_m2": 3.65, "asymmetry": 0.44}, "C4": {"Vzz_1e21_V_per_m2": 3.92, "asymmetry": 0.04}, "C5": {"Vzz_1e21_V_per_m2": 2.13, "asymmetry": 0.62}, "C6": {"Vzz_1e21_V_per_m2": 3.66, "asymmetry": 0.37}, "C7": {"Vzz_1e21_V_per_m2": 2.31, "asymmetry": 0.45}, "C8": {"Vzz_1e21_V_per_m2": 3.92, "asymmetry": 0.08}, "C9": {"Vzz_1e21_V_per_m2": 3.8, "asymmetry": 0.02}, "C10": {"Vzz_1e21_V_per_m2": 2.34, "asymmetry": 0.4}, "C11": {"Vzz_1e21_V_per_m2": 3.78, "asymmetry": 0.31}, "O1": {"Vzz_1e21_V_per_m2": -9.7, "asymmetry": 0.85, "isotope": "17O", "quadrupole_coupling_size_MHz": 6.0, "highest_NQR_line_MHz": 1.63}, "O2": {"Vzz_1e21_V_per_m2": -11.4, "asymmetry": 0.75, "isotope": "17O", "quadrupole_coupling_size_MHz": 7.07, "highest_NQR_line_MHz": 1.95}, "O3": {"Vzz_1e21_V_per_m2": 9.41, "asymmetry": 0.92, "isotope": "17O", "quadrupole_coupling_size_MHz": 5.83, "highest_NQR_line_MHz": 1.56}, "O4": {"Vzz_1e21_V_per_m2": -13.4, "asymmetry": 0.65, "isotope": "17O", "quadrupole_coupling_size_MHz": 8.27, "highest_NQR_line_MHz": 2.32}, "O5": {"Vzz_1e21_V_per_m2": -10.6, "asymmetry": 0.89, "isotope": "17O", "quadrupole_coupling_size_MHz": 6.57, "highest_NQR_line_MHz": 1.77}, "O6": {"Vzz_1e21_V_per_m2": -11.0, "asymmetry": 0.71, "isotope": "17O", "quadrupole_coupling_size_MHz": 6.79, "highest_NQR_line_MHz": 1.88}, "O7": {"Vzz_1e21_V_per_m2": -12.2, "asymmetry": 0.69, "isotope": "17O", "quadrupole_coupling_size_MHz": 7.55, "highest_NQR_line_MHz": 2.1}, "O8": {"Vzz_1e21_V_per_m2": -13.0, "asymmetry": 0.56, "isotope": "17O", "quadrupole_coupling_size_MHz": 8.04, "highest_NQR_line_MHz": 2.28}, "O9": {"Vzz_1e21_V_per_m2": -12.9, "asymmetry": 0.86, "isotope": "17O", "quadrupole_coupling_size_MHz": 7.96, "highest_NQR_line_MHz": 2.15}, "O10": {"Vzz_1e21_V_per_m2": -13.2, "asymmetry": 0.59, "isotope": "17O", "quadrupole_coupling_size_MHz": 8.16, "highest_NQR_line_MHz": 2.31}}}, "ground_state": {"method": "r²SCAN+rVV10", "program": "our DFT code", "energy_above_hull_meV_per_atom": 106, "magnetic_order": "ferrimagnetic", "kind_of_order_is_decided_in_this_method": false}, "notes_on_the_results": {"notes": ["By Löwdin's projections, N's p orbital along the axis of Vzz holds 1.43 electrons, and the two across it 1.26 each on average. These counts move charge from anions to cations, so they compare only between sites with like neighbours, and to about 0.03 electron. In our tests an imbalance of under 0.2 electron followed the gradient poorly.", "The gradient at Ni1 and Ni2 is less sure than the known error says. In our repeats of gradients over 0.3 × 10²¹ V/m² that passed our other checks, our DFT code's and VASP's sizes differed by over a quarter at 17 of 48 sites of Ni and 12 of 44 of Ir, against 4% of all others.", "Where the asymmetry is near 1, Vzz's sign and axis say little.", "The remaining notes are on the crystal's structure and ground state.", "The magnetic order is undecided, since the lowest states are too close to rank with confidence."]}, "run_times": {"this_property": ["Our DFT code, r²SCAN+rVV10 single point with electric field gradients (80 atoms, 72 k-points, spin-polarised): 2.5 min on 16 vCPUs (AMD EPYC).", "Our DFT code, r²SCAN+rVV10 single point (80 atoms, 72 k-points, spin-polarised): 3.1 min on 16 vCPUs (AMD EPYC).", "Together these used 90 vCPU-minutes."]}}